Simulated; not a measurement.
{"formula": "Sr2MgSnO5", "space_group": "Cmc2_1", "property": "spin–orbit splittings at the band edges", "method": {"name": "r²SCAN with spin–orbit coupling", "program": "dft", "known_error": "In our tests on 11 semiconductors with no atom heavier than tellurium, r²SCAN's split-off energies were typically 5% under the measured ones (in Carrier and Wei, arXiv:cond-mat/0403409), while its gaps are usually too narrow, and its spin splittings have had only one test against measurement (Sakano et al., arXiv:1205.3005)."}, "notes": ["The bands, and so the gap, were made self-consistent with spin–orbit coupling, with no atom moved.", "Coordinates of k are in the reciprocal axes of the conventional cell.", "The remaining notes are on the crystal's structure and ground state.", "The gap in r²SCAN is typically 20 to 30% too narrow, by our tests."], "values": {"r²SCAN_gap_without_the_coupling_eV": 2.81, "r²SCAN_gap_with_the_coupling_eV": 2.82, "valence_top_at": "zone-boundary point k = (0, 1, 0)", "conduction_bottom_at": "Γ", "valence_spin_splitting_meV": 0, "valence_spin_splitting_coefficient_α_eV_Å": "under 0.05", "conduction_spin_splitting_meV": 0, "conduction_spin_splitting_coefficient_α_eV_Å": "under 0.05"}, "structure": {"cell": {"a": 3.326, "b": 13.493, "c": 11.055}, "sites": [["Sr", "4a", 0, 0.0913, 0], ["Sr", "4a", 0, 0.1382, 0.3762], ["Mg", "4a", 0, 0.4681, 0.2242], ["Sn", "4a", 0, 0.2161, 0.6567], ["O", "4a", 0, 0.064, 0.6375], ["O", "4a", 0, 0.2747, 0.0297], ["O", "4a", 0, 0.3069, 0.2744], ["O", "4a", 0, 0.3667, 0.6795], ["O", "4a", 0, 0.4945, 0.8922]], "relaxed_in": "r²SCAN", "starting_structure": "a calculated one from the Alexandria database"}, "ground_state": {"method": "r²SCAN", "program": "dft", "energy_above_hull_meV_per_atom": 108, "magnetic_order": "none"}, "notes_on_the_results": {"notes": ["Without the coupling, neither edge is a threefold level that lies clear of the other bands, so no split-off energy is given.", "Spins at the valence edge: the band's two branches lie within 1 meV of each other. Near the zone-boundary point k = (0, 1, 0) they have no splitting that is linear in k, or one with a coefficient under 0.05 eV Å. The fit gives about 0.043, which is too small to be resolved here.", "Spins at the conduction edge: the band's two branches lie within 1 meV of each other. Near Γ they have no splitting that is linear in k, or one with a coefficient under 0.05 eV Å."]}, "run_times": {"this_property": ["r²SCAN+SOC single point with band energies (18 atoms, 48 k-points, with a search for the band edges over many further k-points): 38 s on 16 vCPUs (AMD EPYC)."]}}